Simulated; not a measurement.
{"formula": "WMoS4", "space_group": "P-6m2", "property": "vacancy", "of": {"defect": "Mo vacancy", "charge": 0}, "method": {"name": "r²SCAN+rVV10 supercell, relaxed in a fixed cell", "program": "dft", "known_error": "In 25 pure metals the vacancy's energy was 0.3 eV from the measured one on average and up to 1.1 eV off, and five vacancies other than O's in compounds with a gap were 0.2 to 1.1 eV too low; no alloy or metallic compound was checked, and of magnetic compounds only two oxides, whose O vacancies were 0.3 and 0.9 eV too high."}, "notes": ["It is in a supercell of 72 atoms that repeats every 11.0 Å.", "In the compound the chemical potential of Mo is at most its element's, and wherever it is lower, the vacancy costs less by as much.", "A hybrid might put the form with bonded anions lowest, since a functional without exact exchange favours holes that are spread out. HSE with 34.5% exact exchange and spin–orbit coupling puts the Te–Te pair of CdTe's Cd vacancy 0.52 eV under the tetrahedral form (Kavanagh et al., arXiv:2103.00984).", "This functional tends to spread holes that may really be localised, with a distortion and a deep level, and no starting structure was made to localise a single one.", "Only the neutral defect was calculated, though in a crystal with a gap a charged one may cost less.", "The values leave out spin–orbit coupling."], "caution": "The crystal's structure or ground state is in some doubt; see the notes after the results.", "structure": {"cell": {"a": 3.171, "c": 12.464}, "sites": [["W", "1a", 0, 0, 0], ["Mo", "1d", "1/3", "2/3", 0.5], ["S", "2g", 0, 0, 0.3751], ["S", "2h", "1/3", "2/3", 0.1253]], "relaxed_in": "r²SCAN+rVV10", "starting_structure": "a calculated one from the Alexandria database"}, "values": {"formation_energy_with_its_atom_put_in_its_element_eV": 7.24, "the_same_with_no_atom_moved_eV": 7.58, "element_as": "bcc Mo (space group Im-3m)", "change_of_net_moment_muB": 0.0}, "ground_state": {"method": "r²SCAN+rVV10", "program": "dft", "energy_above_hull_meV_per_atom": 0, "magnetic_order": "none"}, "notes_on_the_results": {"notes": ["Relaxing moves the nearest atoms: 6 S by 0.06 Å outwards.", "The crystal's gap in r²SCAN+rVV10 is 0.99 eV, and the vacancy leaves 2.0 empty states in it, about 0.4 eV above the valence band, and 4.0 holes in the valence band or near it. Electrons or holes crowd the band of so small a cell, and an estimate of that, 0.23 eV, has been taken off the energy. Even so, the vacancy's energy can lie 0.5 eV from a lone one's.", "A learned potential (PET-OMat) gave DFT its first guess. It also pushed the atoms around this vacancy to look for other minima, and the lowest that it reached in that way led DFT to a higher form. Five further starting structures for DFT had a new bond or two between the vacancy's anions. Those gave no clearly lower form. Also relaxed: the same site from a starting structure with bonded anions, 0.09 eV higher (its largest move is S's 0.07 Å); the same site from a starting structure with bonded anions, 0.29 eV higher (its largest move is S's 1.67 Å and its shortest new contact is S–S at 2.04 Å); the same site from a pushed guess, 0.25 eV higher (its largest move is S's 0.67 Å and its shortest new contact is S–S at 2.05 Å); the same site from a starting structure with bonded anions, 1.06 eV higher.", "The remaining notes are on the crystal's structure and ground state.", "The crystal's relaxation began in space group P3m1 with 6 atoms in the primitive cell, and ended within 0.03 Å of the higher symmetry of space group P-6m2.", "At its size, the gap in r²SCAN+rVV10 is typically 20 to 40% too narrow, by our tests, and can be under half the real one."]}, "run_times": {"this_property": ["The learned potential PET-OMat, relaxations of a supercell with a vacancy (71 atoms, 1 defect position): 29 s on 16 vCPUs (Intel Xeon).", "r²SCAN+rVV10 relaxation in a fixed cell, 8 runs (12 k-points): from 32 s (72 atoms, 5 steps) to 2.4 min (71 atoms, 13 steps) on 16 vCPUs, summing to 10 min.", "r²SCAN+rVV10 single point, 18 runs (71 atoms): from 33 s (12 k-points) to 2.7 min (48 k-points) on 16 vCPUs, summing to 21 min.", "r²SCAN+rVV10 single point (6 atoms, 576 k-points): 9 s on 4 vCPUs (AMD EPYC).", "Together these used 8.4 vCPU-hours.", "Its runs, timed or not, include those on the perfect crystal, but not any shared ones behind its element's energy."]}}